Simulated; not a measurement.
{"step": "MoH2Cp2* → MoH2(cyclo[CCHCHCHCH])(Cp)* + H*", "covered_by": "Si*, 26 in the cell, or 15.7 a nm²", "abbreviations": {"Cp": "cyclopentadienyl, C5H5"}, "face": "tetragonal MoSi₂(112)", "about": "Part of a network of reactions for the thermal atomic layer deposition of MoSi2 on itself. The slab was cut from the crystal at rev-vdW-DF2's lattice (a = 3.215, c = 7.867 Å), and is 8.3 Å thick, with its lowest 57% of atoms held and Si outermost. In rev-vdW-DF2 it had the lowest surface energy of 19 endings of 9 low-index faces that aren't polar, each in its smallest cell, at chemical potentials midway between those of the film's equilibria with its two neighbouring solids. In rev-vdW-DF2's tests of this slab with Cl, CO and an adatom, a finer k-mesh than the energies' moved an energy of adsorption by up to 0.02 eV (1.8%), a wider cell (where the site was the same) by 0.03 eV (2.3%), and more held layers by 0.09 eV (7.4%), where the percentages are of those energies' mean size. Its outer atoms shift off their symmetric places, in patterns that lie within 0.02 eV a cell of one another. The film is taken to be this form of the crystal, though it may grow in another, or be amorphous.", "method": "Plane-wave PAW DFT in our DFT code. rev-vdW-DF2 made the structures and vibrations, from starts that learned potentials proposed, and r²SCAN+rVV10, optB88-vdW and RPBE are single points on those structures. optB88-vdW is close kin to rev-vdW-DF2, so their agreement shows little. RPBE has no dispersion, so it binds large fragments too weakly, to the slab and to each other. A star marks what is adsorbed. Energies are electronic, with no zero-point energy unless they say so. PET-MAD ran with D3 dispersion. The slab is Mo32Si80, with its lowest 64 atoms held, in a cell of 1.65 nm² by 30 Å, with a dipole correction. Its k-mesh is 2×2 shifted for structures and 2×2 shifted for energies, which are extrapolated from a Gaussian smearing of 0.2 eV. Each energy had a search for lower electronic states. rev-vdW-DF2's also tested for a magnet, and the other methods have spin only where it found one. In a bond or a structure the slab's atoms are marked (s) and the layer's (l), and z is from the slab's highest atom under the layer alone. Atoms count as bonded within 1.22 times the sum of their covalent radii plus 0.1 Å, and hollows of different stacking aren't told apart. Wavenumbers are with the slab held still, so by the reduced mass the stretch of a bond to one of its atoms is too low, by up to about half where that atom is much the lighter. The layer is held still too, so the stretch of a heavy atom's bond to one of its light atoms can be several times too low. The layer serves as the surface. Its atoms stay near their places in the lowest arrangement found in which all touch the slab, and none of the slab's moves by over about 1.8 Å. Each energy is taken against that layer alone. Whatever the equation names is added to the whole layer. Whether such a layer would form, or last at a process's temperature, isn't tested here. Each reactant and product is at its lowest found, in a cell of its own with the whole layer.", "the_layer_alone_in_rev-vdW-DF2": {"copies_by_their_bonds": {"Si to 1 Si": 10, "Si to 1 Mo and 2 Si": 4, "Si to 1 Mo and 3 Si": 4, "Si to 1 Mo and 4 Si": 2, "Si to 2 Si": 2, "Si to 1 Mo and 1 Si": 2, "Si to 4 Si": 1, "Si to 3 Si": 1}, "contacts_of_bonding_length_between_copies": {"Si–Si": 41}, "it_rebuilds_the_face": "It moves atoms of the slab by up to about 1.4 Å."}, "search": "The learned potential PET-MAD began 18 scans and 40 guesses with the bonds half made, and refined the lowest. Another search began from a low pose of MoH2Cp2* that DFT had relaxed, and DFT also tried pulling that apart. DFT tried only the lowest few paths, and a lower one may exist. Moves between sites are taken to be faster than the step.", "known_errors": ["Against 15 barriers of small molecules on Ru, Rh, Ir and NiAl, derived from measurements (three are those of functionals that match molecular beams, one of them RPBE), the mean absolute error was 0.41 eV (46% of the mean size) in rev-vdW-DF2, 0.50 (55%) in r²SCAN+rVV10, 0.35 (39%) in optB88-vdW and 0.16 (18%) in RPBE. On average rev-vdW-DF2 put the 7 from the gas 0.56 eV (77%) too low, the 5 splittings on the surface 0.29 eV (31%) too low and the 3 recombinations 0.28 eV (22%) too high. In rev-vdW-DF2, 29 differences between them of over 0.2 eV (0.87 on average) were 58% off, and 86% had the right sign. So rev-vdW-DF2 missed our pass mark (0.2 eV and 25%, with differences under 50% off and 85% right in sign). RPBE met it. Trends between faces are barely tested. No measured case had a halogen, a precursor or a large ligand, or was on Mo or a silicide.", "In all 26 whole reactions that were checked against tabulated enthalpies (of metal halides, carbonyls and RuO₄), all four methods put the way from the gaseous precursor to the film too far uphill, by a mean 1.6 to 1.9 eV a molecule (47% to 57% of the mean size). Their spread doesn't show this error, and how it's shared among the steps is unknown.", "That check is of clean faces. Among spectators only two values were checked, water's binding among O on Ru and CO's barrier to burning among O on Rh (with 0.44 of a layer, against the measured 0.5), and the mean absolute error was 0.18 eV (20% of the mean size) in rev-vdW-DF2, 0.33 (37%) in r²SCAN+rVV10, 0.18 (21%) in optB88-vdW and 0.27 (30%) in RPBE. These are too few for a pass.", "A lower arrangement may exist. A fragment that is no step's reactant has seldom had such a start.", "Of 161 random states and tops on covered faces, a search twice as long from another seed found one lower by over 0.1 eV for 29 (18%), by 1.12 eV at most, and only a higher one for 25. It found one for 1 of the 2 that had none.", "In 14 random cases with no spin in the narrower cells, VASP's r²SCAN+rVV10 gave the saddles' heights over their two ends within 0.008 eV of this program's on average (1.0% of their mean size), and 0.04 eV at worst."], "outcome": "The top is a saddle that was converged on DFT's forces, with a negative curvature along its mode. DFT relaxations from its two sides gave the structures before and after it. Those could stop at 0.05 eV/Å, so either may be a shelf and no true minimum.", "top_above_the_reactants_eV": {"covered": {"rev-vdW-DF2": 1.22, "r²SCAN+rVV10": 1.15, "optB88-vdW": 1.22, "RPBE": 1.28, "range": "0.13 eV, 11% of their mean size (0.07 eV without RPBE)"}}, "top_above_the_free_molecule_eV": {"covered": {"r²SCAN+rVV10": -0.91, "optB88-vdW": -1.19, "signs": "differ, but only by RPBE's"}, "clean": {"rev-vdW-DF2": -0.05, "r²SCAN+rVV10": -0.16, "optB88-vdW": -0.1, "RPBE": 1.51}}, "rise_of_the_top_from_the_clean_face_eV": {"r²SCAN+rVV10": -0.74, "optB88-vdW": -1.09, "RPBE": -0.85, "signs": "agree"}, "rates": {"about": "By transition-state theory, at kT/h over the highest in free energy of the top and the two sides, with no tunnelling, diffusion or count of equivalent paths. Where two fragments meet, a constant is per site, and is to be multiplied by both coverages. The adsorbate's atoms vibrate harmonically on a rigid slab, with imaginary modes and those under 50 cm⁻¹ raised to that, which understates the entropy of what is loosely bound. They leave out the layer's own vibrations and the entropy of its arrangements. The products apart have no energy here, so no rise to them is counted.", "°C": [200, 300, 400], "forward": {"rev-vdW-DF2_zero_point_change_to_the_top_eV": -0.21, "rev-vdW-DF2_prefactor_over_the_top_at_300_°C_per_s": "1.3e+12", "log10_rate_constant_per_s": {"rev-vdW-DF2": [1.3, 3.2, 4.6], "r²SCAN+rVV10": [2.1, 3.9, 5.2], "optB88-vdW": [1.3, 3.2, 4.6], "RPBE": [0.7, 2.7, 4.2], "range": [1.4, 1.2, 1.0], "range_without_RPBE": [0.8, 0.7, 0.6]}}, "from_the_gas": {"about": "Of an ideal gas that is trapped at every collision, and then either leaves or takes this step, on 15 sites a nm².", "collisions_per_site_and_s_at_10_Pa": [5300.0, 4900.0, 4500.0], "log10_chance_per_collision": {"rev-vdW-DF2": [0.0, 0.0, 0.0], "r²SCAN+rVV10": [0.0, 0.0, 0.0], "optB88-vdW": [0.0, 0.0, 0.0], "RPBE": [-10.9, -9.8, -9.0], "range": [10.9, 9.8, 9.0], "range_without_RPBE": [0.0, 0.0, 0.0]}}}, "in_rev-vdW-DF2": {"apart": {"MoH2Cp2*": "Mo to 1 Si"}, "along_the_path": {"before": {"eV_against_the_top_on_the_structures_mesh": -1.03, "parting_C4–H5_Å": 1.12, "bonded": "Mo to 1 Si; C to 1 Si"}, "top": {"eV_against_the_top_on_the_structures_mesh": 0.0, "parting_C4–H5_Å": 1.53, "bonded": "Mo to 1 Si; C to 1 Si; H to 1 Si"}, "after": {"eV_against_the_top_on_the_structures_mesh": -1.65, "parting_C4–H5_Å": 3.5, "bonded": "Mo to 1 Si; C to 1 Si; H to 1 Si"}}, "at_the_top": {"bonds_to_the_slab_Å": {"Mo1–Si(l)": [2.64], "C4–Si(l)": [1.93], "H5–Si(l)": [1.84]}, "own_bonds_Å": {"Mo1–C2": 2.37, "Mo1–C4": 2.69, "C2–C4": 1.46, "Mo1–C6": 2.37, "C4–C6": 1.47, "Mo1–C8": 2.28, "C6–C8": 1.42, "Mo1–C10": 2.27, "C2–C10": 1.43, "C8–C10": 1.43, "Mo1–C12": 2.31, "Mo1–C14": 2.33, "C12–C14": 1.43, "Mo1–C16": 2.33, "C14–C16": 1.42, "Mo1–C18": 2.33, "C16–C18": 1.43, "Mo1–C20": 2.34, "C12–C20": 1.43, "C18–C20": 1.42, "Mo1–H22": 1.73, "Mo1–H23": 1.69}, "bader_charge_e": -0.54, "bader_charges_e": {"Mo1": 1.21, "C2": -0.14, "C4": -0.59, "C6": -0.14, "C8": -0.13, "C10": -0.14, "C12": -0.14, "C14": -0.1, "C16": -0.12, "C18": -0.12, "C20": -0.11}, "work_function_eV": {"the_layer_alone": 4.7, "with_it": 3.24}, "wavenumbers_cm-1": "1286i 29 56 60 78 106 131 160 207 245 299 307 339 352 381 398 496 572 590 593 594 668 726 766 798 809 817 818 826 831 837 838 845 856 876 899 913 925 994 1002 1006 1018 1046 1052 1054 1059 1108 1111 1157 1246 1261 1349 1353 1366 1372 1390 1408 1423 1729 1889 3067 3105 3112 3128 3129 3133 3142 3147 3162", "structure_Å": "Mo1 0.00 0.00 5.17; C2 -1.17 1.92 4.42; H3 -2.07 1.85 3.80; C4 0.12 2.39 3.95; H5 -0.05 3.88 3.61; C6 0.99 2.15 5.10; H7 2.07 2.30 5.11; C8 0.18 1.99 6.27; H9 0.54 1.99 7.29; C10 -1.17 1.83 5.84; H11 -2.04 1.69 6.47; C12 0.17 -2.29 5.47; H13 -0.03 -3.01 4.69; C14 -0.79 -1.80 6.42; H15 -1.84 -2.06 6.45; C16 -0.11 -0.93 7.31; H17 -0.56 -0.38 8.14; C18 1.26 -0.88 6.92; H19 2.04 -0.29 7.40; C20 1.44 -1.73 5.80; H21 2.37 -1.94 5.27; H22 1.23 -0.10 3.97; H23 -1.51 -0.48 4.58; Si(l) -0.05 -0.91 2.70; Si(l) 0.74 2.48 2.12; Si(l) -0.18 4.62 1.93"}}, "doubts": ["Some of these results are doubtful; see the notes after them."], "notes_on_the_results": {"doubts": ["MoH2Cp2* moves distant atoms of the slab or the layer by up to 1.55 Å, so its energy may include a change of the face itself.", "In rev-vdW-DF2 1 of 4 starts of MoH2Cp2* didn't stay as they were. The lowest of those became MoHCp2* + H*, 0.28 eV above the given state, which may be short-lived.", "The top moves distant atoms of the slab or the layer by up to 1.52 Å, so its energy may include a change of the face itself.", "The layer itself may not last. In rev-vdW-DF2 a structure of it in which a copy rose out of contact with the slab lay 0.45 eV lower, and was set aside.", "The clean face's top moves an atom of the slab by 0.78 Å, so it doesn't simply lie on the face as that was cut."]}, "run_times": ["a search for a fragment's layers with the learned potential PET-MAD (151 atoms): 5,990 s on 16 vCPUs (AMD EPYC).", "anneals by molecular dynamics, and relaxations with a learned potential, and not DFT, 2 runs (138 to 140 atoms): 32 to 97 s each on one shared H100.", "relaxations with a learned potential, and not DFT, 2 runs (138 to 140 atoms): 2 s each on one shared H100.", "rev-vdW-DF2 relaxation of a slab in our DFT code, 12 runs (138 to 140 atoms): 125 to 1,508 s each on 16 vCPUs (AMD EPYC, Intel Xeon).", "rev-vdW-DF2 single point on a slab in our DFT code, with a search for lower electronic states, 4 runs (138 to 161 atoms): 54 to 226 s each on 16 vCPUs (AMD EPYC, Intel Xeon).", "a search for a fragment's poses with the learned potential PET-MAD (161 atoms): 2,382 s on 16 vCPUs (Intel Xeon).", "a search for a step's saddles with the learned potential PET-MAD, 2 runs (161 atoms): 2,766 to 3,659 s each on 16 vCPUs (AMD EPYC, Intel Xeon).", "rev-vdW-DF2 search for a saddle and its ends in our DFT code, with the learned potential PET-MAD choosing the steps, 3 runs (161 atoms): 2,340 to 17,578 s each on 16 vCPUs (AMD EPYC, Intel Xeon).", "r²SCAN+rVV10 single point on a slab in our DFT code, with a search for lower electronic states, 2 runs (138 to 161 atoms): 135 to 486 s each on 16 vCPUs (AMD EPYC, Intel Xeon).", "optB88-vdW single point on a slab in our DFT code, with a search for lower electronic states, 2 runs (138 to 161 atoms): 64 to 101 s each on 16 vCPUs (AMD EPYC).", "RPBE single point on a slab in our DFT code, with a search for lower electronic states, 2 runs (138 to 161 atoms): 35 to 82 s each on 16 vCPUs (AMD EPYC, Intel Xeon).", "rev-vdW-DF2 force constants of an adsorbate by finite differences in our DFT code, 4 runs (161 atoms): 900 to 1,782 s each on 16 vCPUs (AMD EPYC)."]}